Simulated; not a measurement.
{"formula": "Ba5Re3O15Br", "space_group": "P6_3cm", "property": "spin–orbit splittings at the band edges", "method": {"name": "r²SCAN with spin–orbit coupling", "program": "dft", "known_error": "In our tests on 11 semiconductors with no atom heavier than tellurium, r²SCAN's split-off energies were typically 5% under the measured ones (in Carrier and Wei, arXiv:cond-mat/0403409), while its gaps are usually too narrow, and its spin splittings have had only one test against measurement (Sakano et al., arXiv:1205.3005)."}, "notes": ["The bands, and so the gap, were made self-consistent with spin–orbit coupling, with no atom moved.", "Coordinates of k are in the reciprocal axes of the conventional cell.", "The remaining notes are on the crystal's structure and ground state.", "The gap in r²SCAN is typically 20 to 30% too narrow, by our tests."], "structure": {"cell": {"a": 11.018, "c": 7.823}, "sites": [["Ba", "4b", "1/3", "2/3", 0], ["Ba", "6c", 0.2672, 0, 0.2403], ["Re", "6c", 0.3923, 0, 0.7947], ["O", "6c", 0.2994, 0, 0.6154], ["O", "12d", 0.1301, 0.5523, 0.2558], ["O", "12d", 0.1311, 0.3903, 0.9348], ["Br", "2a", 0, 0, 0.472]], "relaxed_in": "r²SCAN", "starting_structure": "a measured one from the Crystallography Open Database"}, "values": {"r²SCAN_gap_without_the_coupling_eV": 3.07, "r²SCAN_gap_with_the_coupling_eV": 3.03, "valence_top_at": "K", "conduction_bottom_at": "near k = (0, 0, 0.17)", "valence_spin_splitting_meV": 0, "conduction_spin_splitting_meV": 0, "conduction_spin_splitting_coefficient_α_eV_Å": "under 0.05"}, "ground_state": {"method": "r²SCAN", "program": "dft", "energy_above_hull_meV_per_atom": 0, "magnetic_order": "none"}, "notes_on_the_results": {"notes": ["Without the coupling, neither edge is a threefold level that lies clear of the other bands, so no split-off energy is given.", "Spins at the valence edge: the band's two branches lie within 1 meV of each other. The edge is a valley away from the k-points at which time reversal makes them meet, so it has no linear coefficient.", "Spins at the conduction edge: the band's two branches lie within 1 meV of each other. Near Γ they have no splitting that is linear in k, or one with a coefficient under 0.05 eV Å. The fit gives about 0.009, which is too small to be resolved here."]}, "run_times": {"this_property": ["r²SCAN+SOC single point with band energies (48 atoms, 12 k-points, with a search for the band edges over many further k-points): 4.1 min on 16 vCPUs (AMD EPYC)."]}}